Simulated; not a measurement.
{"formula": "Ag2Nb2(P2O7)3", "space_group": "P6_3/m", "property": "electric field gradients and quadrupole couplings", "method": {"name": "r²SCAN", "program": "dft", "known_error": "In our tests on 74 crystals, 83 quadrupole couplings of various elements lay typically 10% from the measured ones, and within 25% four times in five, though small ones can be far off."}, "notes": ["The gradients are for atoms at rest. Vzz is the tensor's principal value of largest size. A coupling is the size of eQVzz/h, for the isotope's tabulated quadrupole moment Q (Stone, IAEA, INDC(NDS)-0833, 2021). A site's number counts its element's sites in the structure's order.", "The remaining notes are on the crystal's structure and ground state.", "r²SCAN puts Cu's and Ag's filled d levels too high, so such a compound's gap is typically 0.8 to 1.5 eV too narrow, and can close."], "values": {"sites": {"Ag1": {"Vzz_1e21_V_per_m2": -2.54, "asymmetry": 0.0}, "Ag2": {"Vzz_1e21_V_per_m2": -2.13, "asymmetry": 0.0}, "Nb": {"Vzz_1e21_V_per_m2": 1.05, "asymmetry": 0.0, "Vzz_axis": "along c", "isotope": "93Nb", "quadrupole_coupling_size_MHz": 8.13, "highest_NQR_line_MHz": 1.36}, "P": {"Vzz_1e21_V_per_m2": -5.35, "asymmetry": 0.63}, "O1": {"Vzz_1e21_V_per_m2": 13.6, "asymmetry": 0.39, "isotope": "17O", "quadrupole_coupling_size_MHz": 8.44, "highest_NQR_line_MHz": 2.46}, "O2": {"Vzz_1e21_V_per_m2": 7.97, "asymmetry": 0.26, "isotope": "17O", "quadrupole_coupling_size_MHz": 4.93, "highest_NQR_line_MHz": 1.46}, "O3": {"Vzz_1e21_V_per_m2": 10.0, "asymmetry": 0.1, "isotope": "17O", "quadrupole_coupling_size_MHz": 6.21, "highest_NQR_line_MHz": 1.86}, "O4": {"Vzz_1e21_V_per_m2": 9.48, "asymmetry": 0.05, "isotope": "17O", "quadrupole_coupling_size_MHz": 5.87, "highest_NQR_line_MHz": 1.76}}}, "structure": {"cell": {"a": 9.076, "c": 12.809}, "sites": [["Ag", "2a", 0, 0, 0.25], ["Ag", "2b", 0, 0, 0], ["Nb", "4f", "1/3", "2/3", 0.0213], ["P", "12i", 0.0201, 0.3653, 0.635], ["O", "6h", 0.4438, 0.3963, 0.25], ["O", "12i", 0.059, 0.2263, 0.6276], ["O", "12i", 0.1378, 0.5222, 0.5689], ["O", "12i", 0.1665, 0.6876, 0.1085]], "relaxed_in": "r²SCAN", "starting_structure": "a guess, made by putting other elements into another crystal's structure, and relaxing or resizing it with learned potentials"}, "ground_state": {"method": "r²SCAN", "program": "dft", "energy_above_hull_meV_per_atom": 0, "magnetic_order": "none"}, "notes_on_the_results": {"notes": ["By Löwdin's projections, Nb's d orbitals hold 2.88 electrons, and dxy + dx²−y² − (dxz + dyz)/2 − dz² is +0.02, with z along the axis of Vzz. These counts move charge from anions to cations, so they compare only between sites with like neighbours, and to about 0.03 electron. A positive imbalance makes Vzz more positive, but uneven p orbitals, which aren't counted, often outweigh it."]}, "run_times": {"this_property": ["r²SCAN single point with electric field gradients (62 atoms, 48 k-points): 21 s on 16 vCPUs (AMD EPYC).", "r²SCAN single point (62 atoms, 48 k-points): 24 s on 16 vCPUs (AMD EPYC).", "Together these used 12 vCPU-minutes."]}}